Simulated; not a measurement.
{"formula": "Ba6Ru3O12Cl2", "space_group": "P-3m1", "property": "magnetic ordering temperature, exchange couplings and magnons", "method": {"name": "r²SCAN linear response, with a classical Monte Carlo", "program": "The DFT code and UppASD 6.0.2"}, "notes": ["These values belong to the calculated collinear order, which may well not be the real one, and another order would have others.", "The spins are turned slightly, with all the electrons free to relax, and the energy is mapped on E = −Σ J e·e over pairs of unit vectors, so a positive J favours parallel spins.", "The model leaves out anisotropy, which can hold a collinear order against a small gain.", "The Curie–Weiss temperature is much rougher than an ordering temperature, and can have the wrong sign where couplings compete.", "A coupling's neighbours are the number of such pairs that an atom of its first site has, on average.", "An element's sites are numbered as they come in the structure.", "The remaining notes are on the crystal's structure and ground state.", "r²SCAN can choose the wrong magnetic order, or give one to a crystal that really has none."], "caution": "Some of these results are doubtful; see the notes after them.", "values": {"neel_temperature_K": null, "mean_field_temperature_K": null, "curie_weiss_temperature_K": -21, "model_keeps_the_order": false, "magnon_bandwidth_meV": null, "mean_spins_with_what_they_induce_μB": {"Ru1": 2.13, "Ru2": 2.71}, "chief_couplings": [{"pair": "Ru1–Ru2", "distance_Å": 2.61, "neighbours": 1, "spins": "parallel", "J_meV": 53.9}, {"pair": "Ru1–Ru2", "distance_Å": 2.61, "neighbours": 1, "spins": "opposed", "J_meV": -2.1}, {"pair": "Ru1–Ru2", "distance_Å": 6.41, "neighbours": 6, "spins": "parallel", "J_meV": 0.36}, {"pair": "Ru1–Ru2", "distance_Å": 6.41, "neighbours": 2, "spins": "opposed", "J_meV": 0.09}, {"pair": "Ru1–Ru2", "distance_Å": 6.41, "neighbours": 4, "spins": "opposed", "J_meV": -0.08}, {"pair": "Ru2–Ru2", "distance_Å": 5.23, "neighbours": 1, "spins": "opposed", "J_meV": -37.4}, {"pair": "Ru2–Ru2", "distance_Å": 5.86, "neighbours": 6, "spins": "67% opposed", "J_meV": -1.7}, {"pair": "Ru1–Ru1", "distance_Å": 5.86, "neighbours": 2, "spins": "parallel", "J_meV": -1.2}, {"pair": "Ru1–Ru1", "distance_Å": 5.86, "neighbours": 4, "spins": "opposed", "J_meV": -0.5}]}, "structure": {"cell": {"a": 5.855, "c": 14.92}, "sites": [["Ba", "2d", "1/3", "2/3", 0.0781], ["Ba", "2d", "1/3", "2/3", 0.3612], ["Ba", "2d", "1/3", "2/3", 0.7874], ["Ru", "1a", 0, 0, 0], ["Ru", "2c", 0, 0, 0.1751], ["O", "6i", 0.1551, 0.8449, 0.9191], ["O", "6i", 0.1599, 0.8401, 0.238], ["Cl", "2d", "1/3", "2/3", 0.577]], "relaxed_in": "r²SCAN", "starting_structure": "a measured one from the Crystallography Open Database"}, "ground_state": {"method": "r²SCAN", "program": "dft", "energy_above_hull_meV_per_atom": 11, "magnetic_order": "antiferromagnetic"}, "notes_on_the_results": {"notes": ["With all its spins parallel, the crystal lies 26 meV per spin above this order in r²SCAN, which is far more than in the model. So its spins don't follow the model, and none of these values can be relied on.", "In this calculation it is an insulator. The moments on O1 (0.13 μB) and O2 (0.25 μB) count as induced, and not as spins. Induced moments are by Hirshfeld's partitioning.", "All of one atom's couplings add up to: Ru1 +58.1, Ru2 +68.8 meV. In such a sum each counts as positive where it favours this order. The model fades them out between 7 and 14 Å, and each sum is of the faded ones, though the chief couplings are given whole. Pairs that the crystal's symmetry relates have different couplings in this order, which no Heisenberg model on a rigid lattice would give. One cause may be that the order strains the cell, so that the pairs' lengths differ from those listed by up to 0.05 Å. The couplings are therefore averaged, and then add up to: Ru1 +1.48, Ru2 +40.6 meV. In the model, parallel spins lie 13 meV per spin above this order, with the structure held.", "Cooled in UppASD, the model ends in a spiral or canted state, 3.5 meV per spin below this order. That gain is 20.4% of the cooled state's energy. In that state the Ru1–Ru2 pairs at 2.61 Å that are opposed in this order have a mean cosine of +0.34, and the Ru1–Ru2 pairs at 2.61 Å that are parallel in this order have a mean cosine of +0.34. That is for the averaged couplings. With those that were calculated, a small turn lowers this order's energy.", "In a classical Monte Carlo (UppASD) the cooled state orders at 11 K, against 163 K in mean field. Since that state isn't the collinear order that was calculated, neither of its temperatures is given as a value. Couplings from small turns may not hold so far from the calculated order, so they suggest only that turning some spins would lower it. In one direction its order has next to no stiffness, since its layers or chains are hardly coupled or since couplings cancel, and a lone layer or chain of such spins never quite orders. So the Monte Carlo's figure is only an estimate: the temperature at which the order spreads across the finite sample that was simulated, or across one of its layers. Whether and where the real crystal orders would depend on its anisotropy and on quantum fluctuations, which are left out.", "The response is on a k-mesh of 36 points, with a smearing of 0.05 eV.", "With the same couplings, quantum spins that all had one S would have mean-field and Curie–Weiss temperatures (S + 1)/S times as large as these classical ones. But the model's moments differ in size, and if the real spins do too, no such factor holds.", "The remaining notes are on the crystal's structure and ground state.", "In its magnetic order, a distortion shifts atoms by up to 0.04 Å, which is averaged out in the structure that is given.", "Without a U, the gap in r²SCAN of a compound with moments on an open d shell can be several times too narrow.", "The ground state leaves out spin–orbit coupling, which is strong on Ru, and can change or remove the moments, and with them the order and any gap."]}, "run_times": {"this_property": ["r²SCAN single point (46 atoms, 25 k-points, spin-polarised, light settings): 29 s on 16 vCPUs (AMD EPYC).", "r²SCAN single point with exchange couplings (46 atoms, 36 k-points, spin-polarised): 7.1 min on 16 vCPUs (Intel Xeon).", "UppASD, classical Heisenberg Monte Carlo temperature scan with the model's ground state (6 spins and 210 couplings per cell, supercells of some thousands of spins): 9.8 min on 2 vCPUs (AMD EPYC).", "Together these used 2.3 vCPU-hours."]}}